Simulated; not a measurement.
{"formula": "Yb2Ti2O7", "space_group": "Fd-3m", "property": "relaxed structure and ground state", "method": {"name": "r²SCAN+rVV10", "program": "dft", "spin_orbit_shift_from": {"band gap": "r²SCAN+rVV10+SOC", "formation energy": "r²SCAN+rVV10+SOC"}, "in_general": "The crystal is relaxed with density functional theory in a plane-wave PAW code, using r²SCAN+rVV10, with spin. That is r²SCAN, a meta-GGA functional, with the nonlocal rVV10 term for dispersion forces. DFT starts from a learned potential's guess (PET-MAD or PET-OMat) where that lies near the starting structure, and from the starting structure too where the guess goes far. A few collinear magnetic orders are tried wherever a moment survives, and the relaxation keeps the starting symmetry unless such an order lowers it. All this is at 0 K, for perfectly ordered crystals, without zero-point energy, spin–orbit coupling or a Hubbard U.", "caveats": ["r²SCAN binds trivalent Yb too weakly, by about 0.6 eV for each Yb atom beyond its usual error, and divalent YbCl₂ by 0.4, in our tests against measurement. It also puts Yb's filled 4f levels too high, which narrows the gap of a compound of divalent Yb or closes it."]}, "notes": ["r²SCAN binds trivalent Yb too weakly, by about 0.6 eV for each Yb atom beyond its usual error, and divalent YbCl₂ by 0.4, in our tests against measurement. It also puts Yb's filled 4f levels too high, which narrows the gap of a compound of divalent Yb or closes it."], "caution": "Some of these results are doubtful; see the notes after them.", "structure": {"origin_choice": 2, "cell": {"a": 9.989}, "sites": [["Yb", "16c", 0, 0, 0], ["Ti", "16d", 0.5, 0.5, 0.5], ["O", "8a", 0.125, 0.125, 0.125], ["O", "48f", 0.4182, 0.125, 0.125]], "relaxed_in": "r²SCAN+rVV10", "starting_structure": "a measured one from the Crystallography Open Database", "before_relaxation": {"space_group": "Fd-3m", "origin_choice": 2, "cell": {"a": 10.034}, "sites": [["Yb", "16c", 0, 0, 0], ["Ti", "16d", 0.5, 0.5, 0.5], ["O", "8a", 0.125, 0.125, 0.125], ["O", "48f", 0.419, 0.125, 0.125]]}}, "values": {"volume_Å3_per_atom": 11.33, "density_g_per_cm3": 7.38, "formation_energy_eV_per_atom": -3.517, "cohesive_energy_eV_per_atom": 6.63, "band_gap_eV": 0.7, "least_direct_gap_eV": 0.7, "formation_energy_with_spin_orbit_eV_per_atom": -3.535, "band_gap_with_spin_orbit_eV": 0.58, "magnetic_order": "ferromagnetic", "net_spin_moment_μB_per_formula_unit": 2.0, "largest_atomic_spin_moment_μB": 0.9}, "measured": ["Measured at 293 K: a = 10.034 Å (Uno et al., Journal of the Ceramic Society of Japan 126, 341, 2018; COD 1549366). The relaxed volume is 1.3% smaller. In the measured cell, the relaxed fractional coordinates put every atom within 0.01 Å of its measured place."], "notes_on_the_results": {"notes": ["Relaxed Yb₂Ti₂O₇: space group Fd-3m, 22 atoms in the primitive cell, 11.33 Å³ per atom, 7.38 g/cm³", "Neighbours: Yb has 8 O (2 at 2.16 and 6 at 2.44 Å, the nearest two 180° apart). Ti has 6 O at 1.95 Å [TiO₆ octahedron, angles 83 to 97°]. O1 has 4 Yb at 2.16 Å. O2 has 2 Ti at 1.95 Å (130° apart) and 2 Yb at 2.44 Å. The shortest Yb–Yb distance is 3.53 Å, Yb–Ti 3.53 Å and Ti–Ti 3.53 Å.", "Formation energy: −3.517 eV per atom, from fcc Yb (space group Fm-3m), ω-Ti (space group P6/mmm, lower in r²SCAN+rVV10 than its usual form) and O₂ molecules.", "Magnetism: undecided, since the lowest states are too close to rank with confidence. One has opposed spins and no net moment, and the results here are for another, which is ferromagnetic, with a net moment of 2.00 μB per formula unit (μ₀M = 0.187 T). The moments within atomic spheres, whose radii are about 0.4 of each atom's shortest bond and so grow with it, are Yb 0.90, O1 0.05 μB.", "This is the lowest state found from six collinear starts. On the structure relaxed from parallel spins, rougher runs with fewer k-points give the states these energies in meV per Yb, by the share of Yb–Yb pairs that are opposed: parallel, 0; 1/3 at 3.53 Å and 2/3 at 6.12 Å, +0.7; half at 3.53 Å and half at 6.12 Å, +1.1; 2/3 at 3.53 Å and 1/3 at 6.12 Å, +1.3. With the full k-points, and relaxed only where that promised a gain, the best other state lies 0.7 meV per Yb higher. The gap depends on the order: in r²SCAN+rVV10 and on the same k-points, the other state, with opposed spins and no net moment, has a gap that is 0.08 eV wider. In the rougher runs, an opposed order at +1.3 meV per Yb has a gap in r²SCAN+rVV10 that is 0.14 eV wider than parallel spins'. The list leaves out further states, from +1.4 up.", "Band gap (r²SCAN+rVV10): 0.70 eV, direct, at Γ. Both edges belong to the minority spin.", "Band gap in r²SCAN+rVV10, with spin–orbit coupling: 0.58 eV, against 0.70 eV without it.", "Spin moments in μB with the coupling (and without it, on the same k-mesh), started from the ground state's own along c: Yb 0.83 (0.90), net 1.84 (2.00) per formula unit. Orbital moments aren't counted.", "In r²SCAN+rVV10 the coupling lowers the formation energy by 0.018 eV per atom, to −3.535."]}, "run_times": {"this_calculation": ["r²SCAN+rVV10 single point, 5 runs (22 atoms, 4×4×4 k-mesh): from 10 s (light settings) to 44 s (spin-polarised) on 4 vCPUs (AMD EPYC), summing to 2.5 min.", "r²SCAN+rVV10 single point, 6 runs (spin-polarised): from 31 s (22 atoms, 4×4×4 k-mesh, light settings) to 1.9 min (44 atoms, 32 k-points, light settings) on 16 vCPUs, summing to 7.2 min.", "r²SCAN+rVV10 relaxation (22 atoms, 4×4×4 k-mesh, spin-polarised, 6 steps): 46 s on 16 vCPUs (AMD EPYC).", "r²SCAN+rVV10 single point with band energies, 2 runs (22 atoms, 6×6×6 k-mesh, spin-polarised): 22 s (bands at 2 k-points) and 32 s (bands at 29 k-points) on 16 vCPUs (AMD EPYC).", "r²SCAN+rVV10+SOC single point with band energies, 2 runs (22 atoms, 4×4×4 k-mesh): 5.1 min (with a search for the band edges over many further k-points) and 5.2 min (bands at 9 k-points) on 16 vCPUs.", "Together these used 5.3 vCPU-hours."]}}